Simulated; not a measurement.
{"formula": "ScAlV2O6", "space_group": "P1", "property": "relaxed structure and formation energy", "method": {"name": "r²SCAN+U (U = 1 eV on V)", "program": "dft", "known_error": "On oxides and halides with a U in our tests, it missed measured formation enthalpies by 0.03 eV per atom and volumes by 1% on average. Its competing phases and elements may have used one too. Put on one zero, their energies agreed within 0.13 meV per atom in nine of ten, but about one magnetic run in fifty ended in another state."}, "notes": ["A learned potential took the relaxation's first steps, and DFT finished it. No distortion of lower symmetry was looked for, except any that an order of spins or orbitals brings, so the crystal may be unstable against one.", "The hull is built from a list of measured and predicted phases of these elements, in the same method. Most of those were relaxed by a learned potential and then loosely by DFT, which in a few left the potential's cell as it was.", "The energies of the metals with a U, and of O₂, F₂ and Cl₂, each have a shift that is fitted to measured formation enthalpies.", "A label such as V1 counts that element's sites, in the structure's order.", "The formation energy is relative to hcp Sc (ferromagnetic in r²SCAN, unlike the real metal; the moments lower that metal by about 40 meV per Sc atom), fcc Al, V's fitted energy and O₂'s fitted energy.", "Our list of phases has no other structure of this formula, so none was compared.", "In our tests on oxides, the gap in r²SCAN with a U missed measured ones by 0.5 eV on average, and was about as often too wide as too narrow.", "r²SCAN+U can choose the wrong magnetic order, or give one to a crystal that really has none.", "With a U, an order of the d orbitals can distort a crystal far more than it really does."], "caution": "Some of these results are doubtful; see the notes after them.", "values": {"formation_energy_eV_per_atom": -3.043, "energy_above_hull_meV_per_atom": 51, "band_gap_eV": 1.15, "gap_is_direct": false, "least_direct_gap_eV": 1.19, "density_g_per_cm3": 4.42, "volume_Å3_per_atom": 10.13, "magnetic_order": "ferromagnetic", "kind_of_order_is_decided_in_this_method": true, "net_moment_μB_per_formula_unit": 4.0, "dimensions_of_bonding": 3, "is_polar": true, "nearest_neighbours_Å": {"Al–O": 1.88, "V–O": 1.94, "Sc–O": 2.02}, "neighbours": {"Sc": "6 O at 2.02 to 2.23 Å [ScO₆ octahedron, uneven bonds, angles 76 to 104°]", "Al": "6 O at 1.88 to 2.02 Å [AlO₆ octahedron, angles 79 to 102°]", "V1 and V2": "6 O at 1.94 to 2.09 Å [VO₆ octahedron, angles 76 to 102°]", "O1, O2, O3, O4, O5 and O6": "1 Al at 1.88 to 2.02 Å, 2 V at 1.94 to 2.09 Å and 1 Sc at 2.02 to 2.23 Å"}, "shortest_distances_of_other_pairs_Å": {"Al–V": 2.79, "Sc–V": 2.82, "Sc–Al": 3.62, "V–V": 3.65}, "lowest_mixture_of_other_formulas": [{"formula": "V2O3", "space_group": "C2/c", "share_of_atoms": 0.5, "formation_energy_eV_per_atom": -2.517, "structure_is_from": "the Materials Project"}, {"formula": "Sc3AlO6", "space_group": "R-3", "share_of_atoms": 0.333, "formation_energy_eV_per_atom": -3.81, "structure_is_from": "Alexandria"}, {"formula": "Al2O3", "space_group": "R-3c", "share_of_atoms": 0.167, "formation_energy_eV_per_atom": -3.397, "structure_is_from": "the Materials Project"}], "energy_above_that_mixture_meV_per_atom": 51}, "structure": {"cell": {"a": 5.037, "b": 5.049, "c": 5.399, "alpha": 63.01, "beta": 62.3, "gamma": 60.69}, "sites": [["Sc", "1a", 0, 0, 0], ["Al", "1a", 0.5159, 0.5048, 0.4778], ["V", "1a", 0.2099, 0.1982, 0.3827], ["V", "1a", 0.718, 0.703, 0.8681], ["O", "1a", 0.1291, 0.4219, 0.6693], ["O", "1a", 0.3244, 0.9002, 0.1849], ["O", "1a", 0.4289, 0.7839, 0.6702], ["O", "1a", 0.5937, 0.3142, 0.1909], ["O", "1a", 0.7968, 0.1314, 0.6624], ["O", "1a", 0.8997, 0.5985, 0.1836]], "relaxed_in": "r²SCAN+U (U = 1 eV on V)", "before_relaxation": {"source": "a calculated one from the Alexandria database", "space_group": "R3", "cell": {"a": 5.126, "c": 13.899}, "sites": [["Sc", "3a", 0, 0, 0], ["Al", "3a", 0, 0, 0.4927], ["V", "3a", 0, 0, 0.2888], ["V", "3a", 0, 0, 0.7941], ["O", "9b", 0.006, 0.2936, 0.3955], ["O", "9b", 0.0259, 0.684, 0.5556]]}}, "notes_on_the_results": {"notes": ["The crystal's relaxation began in space group R3 with 10 atoms in the primitive cell, and didn't keep that symmetry.", "Through its 6 O, Sc shares a face with 1 V, edges with 3 V, and corners with 6 Al and 3 V. Through its 6 O, Al shares a face with 1 V, edges with 3 V, and corners with 6 Sc and 3 V. Through its 6 O, V1 shares a face with 1 Sc, edges with 3 Al, and corners with 3 Sc and 6 V (V–O–V 127 to 137°). Through its 6 O, V2 shares a face with 1 Al, edges with 3 Sc, and corners with 3 Al and 6 V (V–O–V 127 to 137°).", "Occupations of the d shells' natural orbitals, out of 1 for each spin, with U = 1 eV on V: V2, majority 0.98, 0.97, 0.28, 0.23, 0.16 and minority 0.22, 0.19, 0.10, 0.07 × 2; V1, majority 0.98, 0.97, 0.29, 0.23, 0.15 and minority 0.23, 0.20, 0.10, 0.07 × 2.", "The electrons with a U may settle in several states, and this is the lowest that a search found in this cell. The orbitals with a U have less symmetry than the starting structure, and the atoms were free to follow.", "The band gap is indirect, from a point near k = (0.29, 0.23, 0.25) to a point near k = (0.5, 0.38, 0.38). At their nearest, the two edges' k-points lie 0.27 Å⁻¹ apart. Both edges of the gap belong to the majority spin. The least direct gap within one spin lies at a point near k = (0.4, 0.35, 0.35). Here k is in the reciprocal axes of the conventional cell."]}, "run_times": {"relaxation_and_ground_state": ["The learned potential PET-OMat, first guess at the structure, which DFT may not use (10 atoms): 11 s on 4 vCPUs (AMD EPYC).", "r²SCAN+U single point, 20 runs: from 8 s (10 atoms, 6×6×6 k-mesh, light settings) to 31 s (10 atoms, 90 k-points, spin-polarised) on 4 vCPUs (AMD EPYC), summing to 5.0 min.", "r²SCAN+U single point, 33 runs (spin-polarised): from 9 s (10 atoms, 432 k-points) to 2.4 min (40 atoms, 128 k-points) on 16 vCPUs, summing to 18 min.", "r²SCAN+U search for the lowest filling of the orbitals, 3 runs (spin-polarised, light settings): from 33 s to 1.8 min (both of those: 10 atoms, 3×3×3 k-mesh) on 4 vCPUs (AMD EPYC), summing to 2.9 min.", "r²SCAN+U relaxation, 10 runs (spin-polarised): from 14 s (10 atoms, 6×6×6 k-mesh, 6 steps) to 3.9 min (40 atoms, 30 k-points, 15 steps) on 16 vCPUs (AMD EPYC), summing to 11 min.", "r²SCAN+U single point with band energies, 3 runs (10 atoms, 448 k-points, spin-polarised): from 20 s (bands at 15 k-points) to 76 s (bands at 263 k-points) on 16 vCPUs (AMD EPYC), summing to 2.1 min.", "Together these used 9.0 vCPU-hours."]}}